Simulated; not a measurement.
{"material": "amorphous Ti₇₆Zn₁₇Ta₇ oxide", "family": "optical oxide films and glasses", "design": {"base": "Ti", "second": "Zn", "second_percent": 17, "third": "Ta", "third_percent": 7, "fourth": null, "fourth_percent": 0}, "nominal_atomic_percent": {"O": 65.1, "Ta": 2.44, "Ti": 26.53, "Zn": 5.93}, "method": "One cell of this glass, which learned potentials quenched from the melt and DFT then relaxed. One cell's values scatter about the glass's. Springs kept the hot anions from pairing. So fast a quench leaves more disorder than a real glass has, and the composition may really crystallise or unmix. VASP then calculated the cells in r²SCAN+rVV10 at one k-point, without spin. A cell counts as relaxed if no force is over 0.15 eV/Å. A learned potential proposes how the ions follow a strain or a field, and directions in which it slides are pinned. That can leave one cell's modulus a fifth too high. The moduli are Voigt's averages, an upper bound. Neighbours are counted within 1.32 times the cation's usual distance to its three nearest anions, and their means are over the cations. The mean bond length averages each kind of bond's median. The formation energy is from the elements' crystals and molecules, whose runs had their own cutoff and k-meshes, with no correction. The electrons' responses are plain r²SCAN's. The spectrum is of independent electrons on a finer mesh, with the empty bands raised by HSE06's shift. Tauc's line is fitted where α is 30,000 to 200,000 per cm, and no gap is given where it ends well below the cells' lowest transitions. The index is at 633 nm, from ε∞ in a finite field, with that spectrum's dispersion.", "check_against_measurements": {"summary": "Against measurements on dense films and bulk glasses of oxides and oxynitrides, this method's mean error, and its root-mean-square error in a change, were: density 1% low and 5% (45 cases); Young's modulus 18% low and 21% (29 cases); index 1% high and 3% (34 cases); dielectric constant κ 3% low and 37% (76 cases); Tauc gap 13% low and 23% (31 cases, and 1 with no value). Over amorphous materials of all sorts, they were 1% high and 2% for 50 bond lengths, and 1% high and 13% for 53 coordination numbers. No formation energy or thermal conductivity was compared.", "properties": {"density": {"bar": "met", "least_change_taken_as_resolved": "12%"}, "Young's modulus": {"bar": "missed, with an error in a change of 21% (23% among films), against a bar of 11% and 64% for predicting no change", "least_change_taken_as_resolved": "26%"}, "refractive index": {"bar": "missed, with an error in a change of 4.1% among films, against a bar of 3.5% and 19% for predicting no change", "least_change_taken_as_resolved": "7%"}, "dielectric constant κ": {"bar": "missed, with an error in a change of 37% (45% among films), against a bar of 15% and 90% for predicting no change", "least_change_taken_as_resolved": "57%"}, "Tauc gap": {"bar": "missed, with an error in a change of 23%, against a bar of 9% and 39% for predicting no change", "least_change_taken_as_resolved": "26%"}, "mean bond length": {"bar": "missed, with an error in a change of 2.7% among films, against a bar of 2% and 22% for predicting no change", "least_change_taken_as_resolved": "4%"}, "mean coordination number": {"bar": "missed, with an error in a change of 13% (15% among films), against a bar of 10% and 69% for predicting no change", "least_change_taken_as_resolved": "17%"}}}, "atoms_in_the_cell": {"O": 65, "Ta": 2, "Ti": 27, "Zn": 6}, "density_g_per_cm3": 4.517, "youngs_modulus_gpa": 131.51, "mean_coordination": 5.486, "mean_bond_length_angstrom": 1.956, "formation_energy_ev_per_atom": -3.092, "static_dielectric_constant": 33.278, "refractive_index": 2.367, "tauc_gap_ev": 4.084, "bulk_modulus_gpa": 121.11, "shear_modulus_gpa": 49.851, "electronic_dielectric_constant": 5.278, "hse06_gap_between_levels_at_gamma_ev": 4.023, "failures": [], "structure_from_the_learned_potential": {"cubic_cell_side_angstrom": 10.418, "positions_angstrom": {"O": [[3.482, 7.938, 6.35], [4.705, 5.623, 6.345], [10.12, 6.67, 6.255], [5.262, 8.143, 4.805], [2.226, 9.394, 9.507], [3.325, 10.39, 5.321], [3.566, 3.007, 4.836], [8.642, 4.83, 4.812], [8.87, 7.692, 1.332], [0.954, 4.294, 7.184], [1.488, 3.853, 2.089], [5.18, 4.898, 9.769], [4.351, 2.474, 7.073], [9.323, 10.164, 2.662], [5.851, 9.848, 0.45], [3.609, 0.262, 0.754], [1.196, 4.97, 4.412], [6.649, 6.413, 3.34], [8.53, 2.016, 3.765], [9.498, 1.052, 7.702], [1.451, 1.384, 0.333], [8.911, 8.773, 7.181], [4.65, 8.017, 8.548], [1.179, 8.851, 7.09], [6.286, 9.268, 7.086], [9.542, 10.401, 10.242], [7.233, 7.104, 5.914], [3.968, 2.461, 1.991], [0.341, 5.026, 0.019], [8.886, 4.665, 2.181], [3.137, 6.767, 3.724], [9.672, 2.96, 5.901], [9.079, 7.957, 4.194], [5.71, 0.924, 3.247], [7.924, 5.224, 0.026], [7.292, 1.415, 1.382], [7.414, 1.744, 6.254], [7.396, 8.514, 9.538], [5.26, 2.352, 10.319], [2.327, 6.591, 8.603], [3.566, 9.185, 2.847], [6.353, 3.763, 7.411], [1.324, 1.963, 5.56], [9.587, 6.908, 9.0], [6.489, 3.856, 2.067], [3.08, 7.394, 0.79], [8.579, 4.858, 7.43], [6.995, 9.083, 2.652], [0.961, 9.313, 1.579], [6.688, 6.46, 8.149], [0.919, 1.376, 3.06], [7.675, 2.986, 9.605], [2.69, 3.552, 10.037], [5.746, 7.117, 0.963], [7.399, 9.946, 4.915], [10.377, 2.816, 9.094], [9.788, 0.01, 5.44], [4.433, 0.349, 8.665], [9.615, 2.336, 0.957], [0.532, 6.623, 2.237], [7.221, 0.62, 8.597], [1.171, 8.575, 4.304], [6.36, 3.846, 4.839], [2.044, 1.43, 7.852], [3.704, 5.098, 1.882]], "Ta": [[5.386, 7.414, 6.675], [5.274, 1.118, 1.4]], "Ti": [[8.926, 1.523, 9.381], [3.038, 1.532, 6.079], [7.087, 8.165, 4.292], [10.388, 8.616, 5.832], [8.524, 6.746, 7.423], [10.39, 4.901, 5.672], [1.026, 3.288, 0.413], [5.955, 9.601, 8.903], [7.905, 3.301, 1.047], [10.135, 8.326, 2.783], [7.791, 3.551, 6.118], [1.975, 5.634, 2.844], [0.476, 2.433, 7.384], [2.742, 9.042, 1.175], [0.063, 0.621, 1.452], [7.358, 4.8, 3.437], [3.138, 8.656, 4.493], [9.42, 5.926, 0.889], [6.835, 4.82, 8.948], [4.831, 3.864, 5.924], [6.988, 8.339, 0.925], [2.65, 8.172, 8.03], [2.784, 0.679, 9.459], [7.916, 0.056, 6.697], [4.15, 3.813, 0.645], [10.169, 1.503, 4.509], [7.5, 0.563, 3.248]], "Zn": [[0.702, 5.612, 8.614], [5.728, 2.029, 8.407], [2.505, 2.548, 3.239], [4.362, 6.656, 9.984], [9.373, 8.811, 9.228], [4.76, 6.63, 2.589]]}}, "structure_relaxed_by_dft": {"cubic_cell_side_angstrom": 10.43, "positions_angstrom": {"O": [[3.501, 7.955, 6.367], [4.727, 5.638, 6.36], [10.127, 6.687, 6.234], [5.27, 8.15, 4.809], [2.227, 9.389, 9.518], [3.323, 10.392, 5.335], [3.549, 3.02, 4.847], [8.65, 4.821, 4.808], [8.889, 7.698, 1.327], [0.948, 4.305, 7.191], [1.483, 3.876, 2.076], [5.181, 4.913, 9.784], [4.381, 2.458, 7.061], [9.332, 10.177, 2.648], [5.843, 9.843, 0.459], [3.603, 0.251, 0.756], [1.194, 4.979, 4.406], [6.657, 6.419, 3.342], [8.526, 2.015, 3.776], [9.518, 1.056, 7.699], [1.46, 1.4, 0.34], [8.918, 8.802, 7.184], [4.666, 8.027, 8.566], [1.177, 8.842, 7.091], [6.308, 9.272, 7.104], [9.557, 10.426, 10.244], [7.252, 7.122, 5.915], [3.965, 2.452, 1.99], [0.321, 5.03, 0.003], [8.89, 4.664, 2.188], [3.132, 6.793, 3.73], [9.695, 2.971, 5.907], [9.103, 7.989, 4.192], [5.711, 0.906, 3.246], [7.934, 5.248, 0.026], [7.298, 1.403, 1.388], [7.438, 1.751, 6.265], [7.416, 8.535, 9.563], [5.271, 2.361, 10.342], [2.363, 6.591, 8.623], [3.582, 9.204, 2.854], [6.363, 3.769, 7.434], [1.322, 1.936, 5.582], [9.613, 6.931, 8.967], [6.494, 3.853, 2.064], [3.045, 7.372, 0.824], [8.603, 4.87, 7.418], [7.016, 9.085, 2.655], [0.972, 9.345, 1.592], [6.702, 6.471, 8.155], [0.9, 1.403, 3.072], [7.698, 2.999, 9.621], [2.705, 3.589, 10.056], [5.735, 7.128, 0.955], [7.398, 9.954, 4.916], [10.405, 2.8, 9.109], [9.788, 0.006, 5.434], [4.444, 0.346, 8.693], [9.624, 2.337, 0.966], [0.529, 6.637, 2.241], [7.228, 0.62, 8.61], [1.176, 8.6, 4.305], [6.353, 3.857, 4.854], [2.07, 1.447, 7.873], [3.727, 5.083, 1.93]], "Ta": [[5.402, 7.423, 6.699], [5.271, 1.108, 1.402]], "Ti": [[8.933, 1.52, 9.378], [3.047, 1.526, 6.09], [7.087, 8.178, 4.309], [10.398, 8.629, 5.803], [8.538, 6.742, 7.417], [10.398, 4.913, 5.673], [1.039, 3.297, 0.393], [5.967, 9.599, 8.926], [7.917, 3.295, 1.054], [10.143, 8.335, 2.763], [7.794, 3.539, 6.126], [1.979, 5.644, 2.843], [0.48, 2.434, 7.388], [2.751, 9.042, 1.199], [0.065, 0.641, 1.463], [7.358, 4.8, 3.448], [3.152, 8.657, 4.502], [9.43, 5.921, 0.907], [6.835, 4.831, 8.969], [4.823, 3.869, 5.929], [6.99, 8.337, 0.931], [2.635, 8.186, 8.026], [2.788, 0.664, 9.474], [7.927, 0.038, 6.702], [4.169, 3.82, 0.659], [10.17, 1.515, 4.528], [7.509, 0.56, 3.24]], "Zn": [[0.722, 5.625, 8.621], [5.734, 2.03, 8.432], [2.496, 2.578, 3.238], [4.305, 6.654, 9.984], [9.398, 8.83, 9.227], [4.765, 6.637, 2.589]]}}, "run_times": ["melt and quench on the learned potential PET-MAD-S 1.6 (with VASP's single points, to correct its pressure), 6 runs (97 to 100 atoms): 7,548 to 9,998 s each on 4 vCPUs (AMD EPYC).", "r²SCAN+rVV10 relaxation in VASP, 6 runs (97 to 100 atoms): 497 to 12,044 s each on 16 vCPUs (AMD EPYC, Intel Xeon).", "r²SCAN response to a field in VASP, 4 runs (97 to 100 atoms): 826 to 1,899 s each on 16 vCPUs (AMD EPYC, Intel Xeon).", "r²SCAN+rVV10 force constants in VASP, 4 runs (97 to 100 atoms): 1,111 to 2,341 s each on 16 vCPUs (AMD EPYC, Intel Xeon).", "r²SCAN+rVV10 elastic constants in VASP, 6 runs (97 to 100 atoms): 3,684 to 6,955 s each on 16 vCPUs (AMD EPYC, Intel Xeon).", "HSE06 levels in VASP, 4 runs (97 to 100 atoms): 186 to 311 s each on 16 vCPUs (AMD EPYC, Intel Xeon).", "r²SCAN optical spectrum in VASP, 4 runs (97 to 100 atoms): 542 to 952 s each on 16 vCPUs (AMD EPYC, Intel Xeon)."]}